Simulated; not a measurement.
{"step": "(CH3)2NNH2* → N(CH3)2* + NH2*", "covered_by": "(Cp)*, 3 in the cell, or 1.9 a nm²", "abbreviations": {"Cp": "cyclopentadienyl, C5H5"}, "face": "Ir(111)", "about": "Part of a network of reactions for the thermal atomic layer deposition of Ir on itself. The slab was cut from the crystal at rev-vdW-DF2's lattice (a = 3.859 Å), and is 11.1 Å thick, with its lowest 67% of atoms held. In rev-vdW-DF2's tests of this slab with Cl, CO and an adatom, a finer k-mesh than the energies' moved an energy of adsorption by up to 0.02 eV (1.0%), a wider cell (where the site was the same) by 0.05 eV (2.3%), and more held layers by 0.06 eV (2.9%), where the percentages are of those energies' mean size.", "method": "Plane-wave PAW DFT in our DFT code. rev-vdW-DF2 made the structures and vibrations, from starts that learned potentials proposed, and r²SCAN+rVV10, optB88-vdW and RPBE are single points on those structures. optB88-vdW is close kin to rev-vdW-DF2, so their agreement shows little. RPBE has no dispersion, so it binds large fragments too weakly, to the slab and to each other. A star marks what is adsorbed. Energies are electronic, with no zero-point energy unless they say so. PET-MAD ran with D3 dispersion. The slab is Ir150, with its lowest 100 atoms held, in a cell of 1.61 nm² by 27.5 Å, with a dipole correction. Its k-mesh is 2×2 shifted for structures and 3×3 shifted for energies, which are extrapolated from a Gaussian smearing of 0.2 eV. Each energy had a search for lower electronic states. rev-vdW-DF2's also tested for a magnet, and the other methods have spin only where it found one. In a bond or a structure the slab's atoms are marked (s) and the layer's (l), and z is from the slab's highest atom under the layer alone. Atoms count as bonded within 1.22 times the sum of their covalent radii plus 0.1 Å, and hollows of different stacking aren't told apart. Wavenumbers are with the slab held still, so by the reduced mass the stretch of a bond to one of its atoms is too low, by up to about half where that atom is much the lighter. The layer is held still too, so the stretch of a heavy atom's bond to one of its light atoms can be several times too low. The layer's copies are spectators, and whatever the equation names is added to them. Every structure has that same count, which stay whole on the slab but are arranged anew, and its energy is taken against the layer alone, as its own search arranged it, which needn't be the lowest way. What is added can squeeze the spectators into the rest of a small cell, which can cost more than on a wide face at this coverage. Only a metal atom that is added, bare or in a complex, may bond to spectators, and not if one of its ligands is their like. Any other bond to one counts as another species, and so as another step. Whether such a layer would form, or last at a process's temperature, isn't tested here. Each reactant and product is at its lowest found, in a cell of its own with the whole layer.", "the_layer_alone_in_rev-vdW-DF2": {"copies_by_their_bonds": {"C to 1 Ir (×5)": 3}}, "search": "The learned potential PET-MAD began 18 scans and 40 guesses with the bonds half made, tried tops in 64 further arrangements of the spectators, and refined the lowest. DFT tried 3 of its lowest paths, and a lower one may exist. Moves between sites, of the spectators too, are taken to be faster than the step.", "known_errors": ["Against 15 barriers of small molecules on Ru, Rh, Ir and NiAl, derived from measurements (three are those of functionals that match molecular beams, one of them RPBE), the mean absolute error was 0.41 eV (46% of the mean size) in rev-vdW-DF2, 0.50 (55%) in r²SCAN+rVV10, 0.35 (39%) in optB88-vdW and 0.16 (18%) in RPBE. On average rev-vdW-DF2 put the 7 from the gas 0.56 eV (77%) too low, the 5 splittings on the surface 0.29 eV (31%) too low and the 3 recombinations 0.28 eV (22%) too high. In rev-vdW-DF2, 29 differences between them of over 0.2 eV (0.87 on average) were 58% off, and 86% had the right sign. So rev-vdW-DF2 missed our pass mark (0.2 eV and 25%, with differences under 50% off and 85% right in sign). RPBE met it. Trends between faces are barely tested. No measured case had a halogen, a precursor or a large ligand, or was on Mo or a silicide.", "That check is of clean faces. Among spectators only two values were checked, water's binding among O on Ru and CO's barrier to burning among O on Rh (with 0.44 of a layer, against the measured 0.5), and the mean absolute error was 0.18 eV (20% of the mean size) in rev-vdW-DF2, 0.33 (37%) in r²SCAN+rVV10, 0.18 (21%) in optB88-vdW and 0.27 (30%) in RPBE. These are too few for a pass.", "A lower arrangement may exist. A fragment that is no step's reactant has seldom had such a start.", "Of 161 random states and tops on covered faces, a search twice as long from another seed found one lower by over 0.1 eV for 29 (18%), by 1.12 eV at most, and only a higher one for 25. It found one for 1 of the 2 that had none.", "In 14 random cases with no spin in the narrower cells, VASP's r²SCAN+rVV10 gave the saddles' heights over their two ends within 0.008 eV of this program's on average (1.0% of their mean size), and 0.04 eV at worst."], "outcome": "The top is a saddle that was converged on DFT's forces, with a negative curvature along its mode. DFT relaxations from its two sides gave the structures before and after it. Those could stop at 0.05 eV/Å, so either may be a shelf and no true minimum.", "top_above_the_reactants_eV": {"covered": {"rev-vdW-DF2": 0.23, "r²SCAN+rVV10": 0.24, "optB88-vdW": 0.28, "RPBE": 0.43, "range": "0.20 eV, 68% of their mean size (0.05 eV without RPBE)"}, "clean": {"rev-vdW-DF2": 0.2, "r²SCAN+rVV10": 0.29, "optB88-vdW": 0.17, "RPBE": 0.2}}, "top_above_the_free_molecule_eV": {"covered": {"rev-vdW-DF2": -1.11, "r²SCAN+rVV10": -1.36, "optB88-vdW": -1.15, "RPBE": 0.49, "range": "1.85 eV, 180% of their mean size (0.25 eV without RPBE)", "signs": "differ, but only by RPBE's"}, "clean": {"rev-vdW-DF2": -1.65, "r²SCAN+rVV10": -1.91, "optB88-vdW": -1.66, "RPBE": -0.27}}, "rise_of_the_top_from_the_clean_face_eV": {"rev-vdW-DF2": 0.53, "r²SCAN+rVV10": 0.54, "optB88-vdW": 0.51, "RPBE": 0.76, "range": "0.25 eV, 43% of their mean size (0.03 eV without RPBE)", "signs": "agree"}, "rates": {"about": "By transition-state theory, at kT/h over the highest in free energy of the top and the two sides, with no tunnelling, diffusion or count of equivalent paths. Where two fragments meet, a constant is per site, and is to be multiplied by both coverages. The adsorbate's atoms vibrate harmonically on a rigid slab, with imaginary modes and those under 50 cm⁻¹ raised to that, which understates the entropy of what is loosely bound. They leave out the layer's own vibrations and the entropy of its arrangements. The products apart have no energy here, so no rise to them is counted.", "°C": [200, 300, 400], "forward": {"rev-vdW-DF2_zero_point_change_to_the_top_eV": -0.06, "rev-vdW-DF2_prefactor_over_the_top_at_300_°C_per_s": "1.7e+12", "log10_rate_constant_per_s": {"rev-vdW-DF2": [10.4, 10.7, 11.0], "r²SCAN+rVV10": [10.3, 10.7, 10.9], "optB88-vdW": [9.9, 10.4, 10.7], "RPBE": [8.3, 9.0, 9.5], "range": [2.1, 1.7, 1.5], "range_without_RPBE": [0.5, 0.3, 0.3]}}, "from_the_gas": {"about": "Of an ideal gas that is trapped at every collision, and then either leaves or takes this step, on 15 sites a nm². It assumes a free way to where the path begins, which may be a ready hole in the layer, so the real chance may be orders of magnitude lower.", "collisions_per_site_and_s_at_10_Pa": [10000.0, 9500.0, 8700.0], "log10_chance_per_collision_if_the_way_in_is_free": {"rev-vdW-DF2": [0.0, 0.0, 0.0], "r²SCAN+rVV10": [0.0, 0.0, 0.0], "optB88-vdW": [0.0, 0.0, 0.0], "RPBE": [-10.8, -9.8, -9.0], "range": [10.8, 9.8, 9.0], "range_without_RPBE": [0.0, 0.0, 0.0]}}}, "in_rev-vdW-DF2": {"apart": {"(CH3)2NNH2*": "N to 1 Ir", "NH2*": "N to 2 Ir"}, "along_the_path": {"before": {"eV_against_the_top_on_the_structures_mesh": -0.16, "parting_N5–N10_Å": 1.5, "bonded": "N to 1 Ir (×2)"}, "top": {"eV_against_the_top_on_the_structures_mesh": 0.0, "parting_N5–N10_Å": 1.81, "bonded": "N to 1 Ir (×2)"}, "after": {"eV_against_the_top_on_the_structures_mesh": -0.4, "parting_N5–N10_Å": 2.81, "bonded": "N to 1 Ir (×2)"}}, "at_the_top": {"bonds_to_the_slab_Å": {"N5–Ir(s)": [2.1], "N10–Ir(s)": [2.02]}, "own_bonds_Å": {"C1–N5": 1.47, "N5–C6": 1.47, "N5–N10": 1.81}, "bader_charge_e": 0.06, "bader_charges_e": {"C1": 0.28, "N5": -0.7, "C6": 0.28, "N10": -0.73}, "work_function_eV": {"the_layer_alone": 4.04, "with_it": 3.44}, "wavenumbers_cm-1": "351i 88 122 155 239 247 291 306 348 386 485 531 629 869 905 963 991 1059 1117 1146 1179 1358 1379 1391 1407 1410 1419 1436 2868 2871 2943 2945 2970 2978 3279 3395", "to_the_nearest_spectators_Å": ["H11–H(l) 2.27", "H4–H(l) 2.45", "H9–H(l) 2.80"], "structure_Å": "C1 0.00 0.00 2.77; H2 -0.98 -0.08 2.26; H3 -0.11 0.37 3.81; H4 0.46 -1.00 2.77; N5 0.87 0.89 2.00; C6 2.08 1.21 2.76; H7 1.83 1.46 3.80; H8 2.62 2.04 2.26; H9 2.75 0.33 2.73; N10 -0.04 2.46 1.89; H11 -0.89 2.24 2.42; H12 0.57 3.11 2.41; Ir(s) 1.08 0.51 -0.06; Ir(s) -0.28 2.85 -0.08; H(l) -2.33 3.99 2.41; H(l) -0.89 -3.02 2.41; H(l) 5.40 1.19 2.48"}}, "notes": ["Some of the clean face's values are from a cell of another width."], "doubts": ["The barrier to getting through the layer from the gas has no estimate here, and may be what limits this step."], "run_times": ["a search for a fragment's layers with the learned potential PET-MAD (230 atoms): 4,885 s on 16 vCPUs (AMD EPYC).", "anneals by molecular dynamics, and relaxations with a learned potential, and not DFT (180 atoms): 146 s on one shared H100.", "relaxations with a learned potential, and not DFT (180 atoms): 1 s on one shared H100.", "rev-vdW-DF2 relaxation of a slab in our DFT code, 4 runs (180 atoms): 257 to 403 s each on 16 vCPUs (AMD EPYC, Intel Xeon).", "a run of our DFT code that needed more memory, 3 runs (180 to 192 atoms): 253 to 474 s each on 16 vCPUs (AMD EPYC, Intel Xeon).", "rev-vdW-DF2 single point on a slab in our DFT code, with a search for lower electronic states, 3 runs (180 to 192 atoms): 678 to 957 s each on 32 vCPUs (AMD EPYC, Intel Xeon).", "a search for a fragment's poses with the learned potential PET-MAD (162 atoms): 706 s on 16 vCPUs (Intel Xeon).", "a search for a step's saddles with the learned potential PET-MAD, 2 runs (162 to 192 atoms): 3,577 to 3,594 s each on 16 vCPUs (AMD EPYC, Intel Xeon).", "a search for a fragment's poses among spectators with the learned potential PET-MAD (192 atoms): 1,325 s on 16 vCPUs (Intel Xeon).", "rev-vdW-DF2 search for a saddle and its ends in our DFT code, with the learned potential PET-MAD choosing the steps (192 atoms): 3,132 s on 16 vCPUs (Intel Xeon).", "r²SCAN+rVV10 single point on a slab in our DFT code, with a search for lower electronic states, 2 runs (180 to 192 atoms): 1,218 to 1,692 s each on 16 vCPUs (Intel Xeon).", "optB88-vdW single point on a slab in our DFT code, with a search for lower electronic states, 2 runs (180 to 192 atoms): 444 to 537 s each on 16 vCPUs (Intel Xeon).", "RPBE single point on a slab in our DFT code, with a search for lower electronic states, 2 runs (180 to 192 atoms): 491 to 559 s each on 16 vCPUs (Intel Xeon).", "rev-vdW-DF2 single point on a slab in our DFT code, with a search for lower electronic states (180 atoms): 213 s on 16 vCPUs (Intel Xeon).", "rev-vdW-DF2 force constants of an adsorbate by finite differences in our DFT code, 2 runs (192 atoms): 1,609 to 1,738 s each on 16 vCPUs (AMD EPYC)."]}